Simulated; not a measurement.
{"property": "hyperfine couplings of a paramagnetic defect, as ESR and ENDOR would see them", "host": "β-Si₃N₄", "formula": "Si3N4", "defect": "Cr on a site of Si", "symbol": "Cr_Si", "charge": 1, "spin_S": "1/2", "method": "Every coupling is calculated by DFT, and not measured, in the plane-wave PAW program VASP 6.6.1 (a patched build), with the tensors as in Szász, Hornos, Marsman and Gali (Phys. Rev. B 88, 075202). Each is under its method's name: the screened hybrid HSE06; DD-PBE0, an unscreened hybrid with a share of 1/ε∞ = 0.248 of exact exchange (with ε∞ from r²SCAN in our DFT code); the meta-GGA r²SCAN; or the GGA PBEsol. With less exact exchange a trapped carrier tends to spread further. The cell has 168 sites, on r²SCAN's lattice from our DFT code, with the Γ point alone, a cutoff of 400 eV and the PAW files Cr_pv, N and Si_GW. The starting structure and the spin came from an earlier search over sites, shapes and spins, in r²SCAN and HSE06 in our DFT code. HSE06 relaxed it at that spin, aiming at forces under 0.05 eV/Å. Each method was then made self-consistent at that one structure and spin, from HSE06's orbitals. The contact term includes VASP's perturbative term for the core's polarisation at Cr and N, which VASP finds with a GGA's potential in every method. It leaves out the frozen core's polarisation at Si. The calculation is scalar-relativistic, with no spin–orbit coupling, and so has no g shift and no orbital term. It has no vibrations either. Nuclear spins, moments and abundances are from EasySpin's table, after Stone (IAEA INDC(NDS)-0658 and 0650).", "lab_check": "For transition-metal guests' own nuclei, the method missed its check against 28 measured couplings: HSE06's median error in a coupling's size was 39%, with 8 within 30%. DD-PBE0's was 39%, r²SCAN's 51% and PBEsol's 48%. Even the 16 d³ and d⁵ ions of V to Fe, which have little orbital moment, were all too small in size in HSE06, by 30 to 57%. The 5 d⁷ and d⁸ ions of Co, Ni and Cu, whose orbital term is left out, were all too large, by 15 to 216%. For nuclei other than transition-metal guests' own, the method passed its check against 73 measured couplings of 45 centres: HSE06's median error in a coupling's size was 7%, with 65 within 30%. DD-PBE0's was 7%, r²SCAN's 10% and PBEsol's 19%. HSE06's median error in 16 measured quadrupole couplings' sizes was 8%, and 58 of 71 centres had the point group of their source's model. Signs weren't checked, and many of the measured values were read from abstracts or from others' tables. Another 8 measured centres have no finished calculation.", "known_error": "In tests in HSE06 on a few centres, the largest coupling of the atom with the most spin changed by up to 7% in a cell twice as large (5 centres, in SiC, AlN, Si₃N₄ and HfO₂), by up to 3% with a higher cutoff and finer grids (9 centres), and by under 1% when relaxed further (10). In the first two of those tests, weaker couplings changed by up to 11% and 6%. All of those were at the Γ point. For five more centres in smaller cells of InGaZnO₄, In₂O₃ and ZnO, three of them at a mean-value point, the higher cutoff and finer grids changed none by over 4%. In narrower gaps the spin reaches further, and the errors are larger: for Se⁺ in Si, in PBEsol, 512 sites on a mesh changed the nearest Si's coupling by about 20%, and a weaker one by over a factor of two. Each PAW file was tested on a few small radicals or free ions, against all-electron X2C in PySCF in the same functional, with the coupling's operator by our own code. Each isotope below has VASP's error in a for the worst test with s-like spin, and for the worst with pure p or d spin, whose a comes from polarisation alone, where there was such a test. Those errors are percentages of the all-electron HSE06 value, and a positive one lies on the side away from zero. With p or d spin, much of r²SCAN's and PBEsol's difference from HSE06 in a is this error in the core's treatment, so b and the atoms' spins compare the functionals more fairly. The field gradients weren't tested in that way. Quadrupole couplings of B, Zn, Ga, Ge and In may be somewhat off. Searching 47 defects again, with three times the random moves, found a state that was over 0.1 eV lower at 5 of their 154 stable charges (3%), all in oxides.", "definitions": "Couplings are for H = S·A·I, with the state's whole spin S, and include the sign of the isotope's magnetic moment. The isotropic part a is the contact term. The axial part b is half of the dipolar principal value of largest size, so an axial tensor has a + 2b along its axis and a − b across it. At g = 2, 28.0 MHz splits a line by 1 mT. Vzz is the electric field gradient's principal value of largest size, and η is |Vxx − Vyy|/|Vzz|. In the methods other than HSE06, b and Vzz are from the principal values whose axes lie nearest to HSE06's. An atom's spin is the net spin, in electrons, of all the space that is nearer to it than to any other atom, so a vacancy's is shared among its neighbours. The parts by angular momentum are those within its PAW sphere, which misses much of a diffuse orbital and can take in some of a neighbour's. Places are in Å from the defect's middle. They and the axes are in the Cartesian frame of the primitive cell below. A small v is a vacancy.", "notes": ["For Cr in r²SCAN we replaced the core term by that atom's d spin times the ratio of the two in the other methods. ", "Spin lies in the d shell of Cr. Except in high-spin d⁵ and octahedral d³, the missing orbital term can change its couplings by up to a factor of three, or even their sign."], "structure_in_HSE06": {"in_words": "One Cr lies on a 4-fold site of Si, with 4 N at 1.77 to 1.79 Å.", "atoms_as_element_x_y_z_spin": ["Cr 0.00 0.00 0.00 1.18", "N 1.40 -1.08 0.00 -0.07", "N -0.04 0.93 1.50 -0.07", "N -0.04 0.93 -1.50 -0.07", "N -1.44 -1.06 0.00 0.03"]}, "spin_on_all_atoms_by_element": {"HSE06": {"Cr": 1.18, "N": -0.22, "Si": 0.04}, "DD-PBE0": {"Cr": 1.18, "N": -0.21, "Si": 0.04}, "r²SCAN": {"Cr": 1.11, "N": -0.16, "Si": 0.05}, "PBEsol": {"Cr": 0.97, "N": -0.02, "Si": 0.05}}, "isotopes": {"⁵³Cr": {"I": "3/2", "γ/2π_MHz/T": -2.411, "Q_barn": -0.15, "natural_abundance_percent": 9.501, "tests_on_radicals": {"with pure d spin": {"all_electron_a_in_HSE06_MHz": 62.9, "VASP's_error_percent": {"HSE06": 1, "r²SCAN": 27, "PBEsol": 7}}}}, "²⁹Si": {"I": "1/2", "γ/2π_MHz/T": -8.465, "natural_abundance_percent": 4.6832, "tests_on_radicals": {"with s-like spin": {"all_electron_a_in_HSE06_MHz": -416, "VASP's_error_percent": {"HSE06": 1, "r²SCAN": -5, "PBEsol": 2}}, "with pure p spin": {"all_electron_a_in_HSE06_MHz": -145, "VASP's_error_percent": {"HSE06": 3, "r²SCAN": -15, "PBEsol": 8}}, "VASP's_error_in_b_in_HSE06_percent": -1}}, "¹⁴N": {"I": "1", "γ/2π_MHz/T": 3.078, "Q_barn": 0.02044, "natural_abundance_percent": 99.632, "tests_on_radicals": {"with s-like spin": {"all_electron_a_in_HSE06_MHz": 127, "VASP's_error_percent": {"HSE06": 2, "r²SCAN": 13, "PBEsol": 5}}, "with pure p spin": {"all_electron_a_in_HSE06_MHz": 26.2, "VASP's_error_percent": {"HSE06": 6, "r²SCAN": 67, "PBEsol": 22}}, "VASP's_error_in_b_in_HSE06_percent": 3}}}, "about_the_shells": "No symmetry was imposed on the runs. The approximate point group has those of the crystal's operations that keep the nearby atoms within 0.07 Å (0.2 Å in a flexible network, if its bonds match), and the main spins and their couplings within 15%, in HSE06 or on a mesh if one was run. Spins and tensors are averaged over it, since the supercell and its k-point often have less symmetry than the defect. Where they split like nuclei by more than that, the group found is too low. A shell is the nuclei of one element that lie about as far from the defect's middle and whose principal values match within about 5% of the largest, by symmetry or by chance. Its values are their mean, and its place, neighbours and axis are those of one of them. Only the defect's own atoms, those with the most spin and the most strongly coupled are given, and none that lies nearly as close to the defect's image in the next cell. The values are for one frozen structure, whose spin can be gathered on fewer atoms than ESR finds. A real centre that hops or tunnels between like distortions shows their average, and one on another of the host's sites may differ.", "approximate_point_group": "Cs", "shells": [{"nucleus": "⁵³Cr", "count": 1, "role": "the defect's own and the one with the most spin in HSE06", "place_Å": "0.00 0.00 0.00", "neighbours": "4 N at 1.77 to 1.79 Å", "spin_on_each_atom": {"HSE06": 1.182, "DD-PBE0": 1.175, "r²SCAN": 1.113, "PBEsol": 0.97}, "spin_in_its_sphere_in_HSE06": {"s": 0.014, "p": 0.008, "d": 1.167}, "isotropic_a_MHz": {"HSE06": 18.9, "DD-PBE0": 19.0, "r²SCAN": 12.0, "PBEsol": 19.9}, "core's_part_of_a_in_HSE06_MHz": 64.7, "axial_b_MHz": {"HSE06": -21.8, "DD-PBE0": -21.9, "r²SCAN": -19.8, "PBEsol": -21.9}, "principal_values_in_HSE06_MHz": [42.4, 38.9, -24.7], "axis_of_b_in_HSE06": "-0.02 1.00 0.00", "quadrupole_coupling_eQVzz/h_MHz": {"HSE06": 19.1, "DD-PBE0": 19.2, "r²SCAN": 17.2, "PBEsol": 17.0}, "η_in_HSE06": 0.38}, {"nucleus": "²⁹Si", "count": 3, "place_Å": "3.01 -0.38 0.00", "from_the_nearest_atom_with_the_most_spin_Å": 3.04, "neighbours": "4 N at 1.72 to 1.76 Å", "spin_on_each_atom": {"HSE06": 0.006, "DD-PBE0": 0.006, "r²SCAN": 0.007, "PBEsol": 0.008}, "spin_in_its_sphere_in_HSE06": {"s": 0.002, "p": 0.004}, "isotropic_a_MHz": {"HSE06": -21.0, "DD-PBE0": -21.1, "r²SCAN": -24.6, "PBEsol": -25.4}, "axial_b_MHz": {"HSE06": -1.7, "DD-PBE0": -1.71, "r²SCAN": -1.79, "PBEsol": -1.83}, "principal_values_in_HSE06_MHz": [-24.4, -19.4, -19.2], "axis_of_b_in_HSE06": "0.97 0.24 0.00"}, {"nucleus": "²⁹Si", "count": 2, "place_Å": "0.00 -0.06 -2.96", "from_the_nearest_atom_with_the_most_spin_Å": 2.96, "neighbours": "4 N at 1.72 to 1.76 Å", "spin_on_each_atom": {"HSE06": 0.006, "DD-PBE0": 0.006, "r²SCAN": 0.008, "PBEsol": 0.007}, "spin_in_its_sphere_in_HSE06": {"s": 0.002, "p": 0.005}, "isotropic_a_MHz": {"HSE06": -18.9, "DD-PBE0": -19.0, "r²SCAN": -23.0, "PBEsol": -22.9}, "axial_b_MHz": {"HSE06": -1.8, "DD-PBE0": -1.81, "r²SCAN": -1.97, "PBEsol": -2.03}, "principal_values_in_HSE06_MHz": [-22.5, -17.2, -16.9], "axis_of_b_in_HSE06": "0.05 0.40 0.92"}, {"nucleus": "¹⁴N", "count": 3, "place_Å": "-0.04 0.93 1.50", "from_the_nearest_atom_with_the_most_spin_Å": 1.77, "neighbours": "2 Si at 1.76 to 1.77 Å and 1 Cr at 1.77 Å", "spin_on_each_atom": {"HSE06": -0.072, "DD-PBE0": -0.07, "r²SCAN": -0.051, "PBEsol": -0.021}, "spin_in_its_sphere_in_HSE06": {"s": -0.005, "p": -0.061}, "isotropic_a_MHz": {"HSE06": -9.76, "DD-PBE0": -9.56, "r²SCAN": -8.12, "PBEsol": -5.78}, "core's_part_of_a_in_HSE06_MHz": 4.43, "axial_b_MHz": {"HSE06": -3.58, "DD-PBE0": -3.54, "r²SCAN": -3.04, "PBEsol": -2.02}, "principal_values_in_HSE06_MHz": [-16.9, -8.13, -4.24], "axis_of_b_in_HSE06": "0.99 0.01 -0.14", "quadrupole_coupling_eQVzz/h_MHz": {"HSE06": -0.53, "DD-PBE0": -0.53, "r²SCAN": -0.55, "PBEsol": -0.48}, "η_in_HSE06": 0.67}, {"nucleus": "²⁹Si", "count": 1, "place_Å": "1.16 -2.84 0.00", "from_the_nearest_atom_with_the_most_spin_Å": 3.06, "neighbours": "4 N at 1.72 to 1.77 Å", "spin_on_each_atom": {"HSE06": 0.003, "DD-PBE0": 0.003, "r²SCAN": 0.004, "PBEsol": 0.004}, "spin_in_its_sphere_in_HSE06": {"s": 0.001, "p": 0.003}, "isotropic_a_MHz": {"HSE06": -10.9, "DD-PBE0": -10.9, "r²SCAN": -12.7, "PBEsol": -11.5}, "axial_b_MHz": {"HSE06": -1.37, "DD-PBE0": -1.37, "r²SCAN": -1.4, "PBEsol": -1.37}, "principal_values_in_HSE06_MHz": [-13.7, -9.63, -9.48], "axis_of_b_in_HSE06": "-0.19 0.98 0.00"}, {"nucleus": "¹⁴N", "count": 1, "place_Å": "-1.44 -1.06 0.00", "from_the_nearest_atom_with_the_most_spin_Å": 1.79, "neighbours": "2 Si at 1.76 Å and 1 Cr at 1.79 Å", "spin_on_each_atom": {"HSE06": 0.031, "DD-PBE0": 0.032, "r²SCAN": 0.04, "PBEsol": 0.056}, "spin_in_its_sphere_in_HSE06": {"s": -0.001, "p": 0.013}, "isotropic_a_MHz": {"HSE06": -4.9, "DD-PBE0": -4.79, "r²SCAN": -1.98, "PBEsol": -2.98}, "core's_part_of_a_in_HSE06_MHz": -1.37, "axial_b_MHz": {"HSE06": 3.31, "DD-PBE0": 3.33, "r²SCAN": 3.37, "PBEsol": 3.49}, "principal_values_in_HSE06_MHz": [-8.96, -7.47, 1.72], "axis_of_b_in_HSE06": "-0.70 0.71 0.00", "quadrupole_coupling_eQVzz/h_MHz": {"HSE06": -1.75, "DD-PBE0": -1.75, "r²SCAN": -1.63, "PBEsol": -1.39}, "η_in_HSE06": 0.02}, {"nucleus": "²⁹Si", "count": 2, "place_Å": "-2.24 -1.56 -1.48", "from_the_nearest_atom_with_the_most_spin_Å": 3.11, "neighbours": "4 N at 1.72 to 1.76 Å", "spin_on_each_atom": {"HSE06": 0.003, "DD-PBE0": 0.003, "r²SCAN": 0.003, "PBEsol": 0.004}, "spin_in_its_sphere_in_HSE06": {"d": 0.001}, "isotropic_a_MHz": {"HSE06": -3.09, "DD-PBE0": -2.99, "r²SCAN": -2.48, "PBEsol": -0.88}, "axial_b_MHz": {"HSE06": -0.64, "DD-PBE0": -0.64, "r²SCAN": -0.61, "PBEsol": -0.49}, "principal_values_in_HSE06_MHz": [-4.38, -2.75, -2.16], "axis_of_b_in_HSE06": "0.75 0.48 0.45"}, {"nucleus": "¹⁴N", "count": 2, "place_Å": "1.38 -1.08 -2.89", "from_the_nearest_atom_with_the_most_spin_Å": 3.38, "neighbours": "3 Si at 1.72 to 1.74 Å", "spin_on_each_atom": {"HSE06": -0.009, "DD-PBE0": -0.009, "r²SCAN": -0.011, "PBEsol": -0.006}, "spin_in_its_sphere_in_HSE06": {"p": -0.007}, "isotropic_a_MHz": {"HSE06": -0.44, "DD-PBE0": -0.42, "r²SCAN": -0.63, "PBEsol": -0.01}, "core's_part_of_a_in_HSE06_MHz": 0.53, "axial_b_MHz": {"HSE06": -0.45, "DD-PBE0": -0.43, "r²SCAN": -0.59, "PBEsol": -0.3}, "principal_values_in_HSE06_MHz": [-1.34, 0.08, -0.05], "axis_of_b_in_HSE06": "-0.01 0.12 0.99", "quadrupole_coupling_eQVzz/h_MHz": {"HSE06": -2.16, "DD-PBE0": -2.17, "r²SCAN": -2.1, "PBEsol": -1.97}, "η_in_HSE06": 0.03}], "agreement_between_methods": {"about": "Each is against HSE06. The overlap is 1 − Σ|s − s′|/Σ(|s| + |s′|) over all atoms, and is 1 where their spins are the same. The counts and the mean are over the shells above that have a principal value of 5 MHz or more in HSE06, and the mean is of the changes' sizes, in the principal value whose axis lies nearest to that of HSE06's largest. DD-PBE0 has nearly HSE06's share of exact exchange in this host, so their agreement is little test.", "DD-PBE0": {"overlap_of_the_atoms'_spins": 1.0, "shells_with_the_same_sign_of_a": "6 of 6", "same_strongest_shell": true, "mean_change_in_the_largest_principal_value_percent": 1}, "r²SCAN": {"overlap_of_the_atoms'_spins": 0.94, "shells_with_the_same_sign_of_a": "6 of 6", "same_strongest_shell": true, "mean_change_in_the_largest_principal_value_percent": 20}, "PBEsol": {"overlap_of_the_atoms'_spins": 0.84, "shells_with_the_same_sign_of_a": "6 of 6", "same_strongest_shell": true, "mean_change_in_the_largest_principal_value_percent": 20}}, "host_crystal": {"space_group": "P6_3/m", "primitive_cell_Å": ["0.0000 0.0000 -2.9061", "3.8027 -6.5865 0.0000", "-7.6055 0.0000 0.0000"], "supercell_matrix": [[0, 2, 1], [0, 1, -1], [-4, -1, 0]], "nearest_image_Å": 13.2}, "run_times": ["a rough start in PBEsol or PBEsol+U, an HSE06 relaxation, and the couplings in HSE06 and then in the three other methods, in VASP (168 atoms): 10,833 s on 16 vCPUs (AMD EPYC)."]}